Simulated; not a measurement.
{"formula": "NaNO2", "space_group": "Imm2", "property": "relaxed structure and ground state", "method": {"name": "MS2", "program": "VASP 6.6.1", "in_general": "The crystal is relaxed with density functional theory in VASP, a plane-wave PAW code, using MS2, a meta-GGA functional, with spin. DFT starts from a learned potential's guess (PET-MAD or PET-OMat) where that lies near the starting structure, and from the starting structure too where the guess goes far. A few collinear magnetic orders are tried wherever a moment survives, and the relaxation keeps the starting symmetry unless such an order lowers it. All this is at 0 K, for perfectly ordered crystals, without zero-point energy, spin–orbit coupling, a Hubbard U or long-range dispersion forces. VASP gives the energies, forces and stresses, and our own optimiser moves the atoms and the cell, with the stress corrected for the finite cutoff. In our tests, runs on one structure settled in states up to 0.17 eV per atom apart, and volumes were up to 8% too small."}, "structure": {"cell": {"a": 3.527, "b": 5.382, "c": 5.514}, "sites": [["Na", "2a", 0, 0, 0], ["N", "2a", 0, 0, 0.464], ["O", "4d", 0, 0.1964, 0.5882]], "relaxed_in": "MS2", "starting_structure": "a measured one from the Crystallography Open Database", "before_relaxation": {"space_group": "Imm2", "cell": {"a": 3.502, "b": 5.379, "c": 5.521}, "sites": [["Na", "2a", 0, 0, 0], ["N", "2a", 0, 0, 0.4656], ["O", "4d", 0, 0.1965, 0.5883]]}}, "values": {"volume_Å3_per_atom": 13.08, "density_g_per_cm3": 2.19, "formation_energy_eV_per_atom": -0.873, "band_gap_eV": 2.98, "least_direct_gap_eV": 3.15, "magnetic_order": "none"}, "measured": ["Measured at 30 K: a = 3.502 Å, b = 5.379 Å and c = 5.521 Å (Gohda et al., Acta Crystallographica B, 2000; COD 2101996). The relaxed volume is 0.6% larger. In the measured cell, the relaxed fractional coordinates put every atom within 0.01 Å of its measured place."], "notes_on_the_results": {"notes": ["Relaxed NaNO₂: space group Imm2, 4 atoms in the primitive cell, 13.08 Å³ per atom, 2.19 g/cm³", "Neighbours: Na has 6 O (4 at 2.45 and 2 at 2.50 Å) and 1 N at 2.56 Å [1 more N at 2.96 Å]. N has 2 O at 1.26 Å (114° apart) and 1 Na at 2.56 Å. O has 1 N at 1.26 Å and 3 Na (2 at 2.45 and 1 at 2.50 Å). The shortest Na–Na distance is 3.53 Å.", "Formation energy: −0.873 eV per atom, from bcc Na (space group Im-3m), N₂ molecules and O₂ molecules.", "Magnetism: no moments survive from a start with parallel spins.", "Band gap (MS2): 2.98 eV, indirect, from the zone-boundary point k = (0.5, 0.5, 0.5) to a point near k = (0.43, 0, 0). The least direct gap is 3.15 eV, at a point near k = (0.46, 0, 0.02). Here k is in the reciprocal axes of the conventional cell."]}, "run_times": {"this_calculation": ["The learned potential PET-MAD, first guess at the structure, which DFT may not use (4 atoms): 13 s on 4 vCPUs (Intel Xeon).", "VASP, MS2 single point, 2 runs (4 atoms): 45 s (96 k-points, spin-polarised, light settings) and 57 s (384 k-points) on 4 vCPUs (AMD EPYC).", "The learned potential PET-OMat, finite-difference Hessian to precondition DFT's relaxation (4 atoms): 9 s on 4 vCPUs (AMD EPYC).", "VASP, MS2 relaxation (4 atoms, 96 k-points, 3 steps): 75 s on 4 vCPUs (AMD EPYC).", "VASP, MS2 single point with band energies (4 atoms, 180 k-points, bands at 252 k-points): 3.1 min on 4 vCPUs (AMD EPYC).", "Together these used 26 vCPU-minutes."]}}